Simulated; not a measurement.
{"formula": "BaLa3Te4", "space_group": "Cmmm", "property": "electric field gradients and quadrupole couplings", "method": {"name": "r²SCAN+rVV10", "program": "dft", "known_error": "In our tests on 74 crystals, 83 quadrupole couplings of various elements lay typically 10% from the measured ones, and within 25% four times in five, though small ones can be far off."}, "notes": ["Spin–orbit coupling is left out, which can move the gradients at and beside Te. In our tests it moved some heavy elements' by next to nothing, and Bi's in Bi₂Se₃ by over half."], "caution": "Some of these results are doubtful; see the notes after them.", "values": {"sites": null}, "structure": {"cell": {"a": 9.364, "b": 13.155, "c": 4.62}, "sites": [["Ba", "2a", 0, 0, 0], ["La", "2b", 0.5, 0, 0], ["La", "4f", 0.25, 0.25, 0.5], ["Te", "4h", 0.2614, 0, 0.5], ["Te", "4i", 0, 0.2553, 0]], "relaxed_in": "r²SCAN+rVV10", "starting_structure": "a calculated one from the Alexandria database"}, "ground_state": {"method": "r²SCAN+rVV10", "program": "dft", "energy_above_hull_meV_per_atom": 33, "magnetic_order": "none"}, "notes_on_the_results": {"notes": ["The gradients are for atoms at rest. Vzz is the tensor's principal value of largest size, in 10²¹ V/m², and η its asymmetry. C_Q is the size of eQVzz/h, for ¹³⁹La, which has spin 7/2 and Q = +206 mb (Stone, IAEA, INDC(NDS)-0833, 2021). A site's number counts its element's sites in the structure's order. None is given as a value, since a gradient at La didn't settle.", "The gradient at La1 didn't settle, since its Vzz of about −0.26 changes by 0.07 on a coarser mesh of k-points.", "The gradient at La2 didn't settle, since its Vzz of about +0.53 changes by 0.14 on a coarser mesh of k-points.", "Vzz at other sites: Ba +1.03, Te1 +4.43, Te2 −4.32.", "At another element's site that isn't called unsure, a coarser mesh of k-points may change the gradient by up to a quarter, or by 0.04 × 10²¹ V/m² where it is small."]}, "run_times": {"this_property": ["r²SCAN+rVV10 single point with electric field gradients, 2 runs (8 atoms): 20 s (704 k-points) and 32 s (1,500 k-points) on 16 vCPUs (AMD EPYC)."]}}